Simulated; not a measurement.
{"formula": "Hf4ZnC2S", "space_group": "P-6m2", "property": "electric field gradients and quadrupole couplings", "method": {"name": "r²SCAN", "program": "dft", "known_error": "In our tests on 74 crystals, 83 quadrupole couplings of various elements lay typically 10% from the measured ones, and within 25% four times in five, though small ones can be far off."}, "notes": ["The gradients are for atoms at rest. Vzz is the tensor's principal value of largest size. A coupling is the size of eQVzz/h, for the isotope's tabulated quadrupole moment Q (Stone, IAEA, INDC(NDS)-0833, 2021). A site's number counts its element's sites in the structure's order.", "Spin–orbit coupling is left out, which can move the gradients at and beside Hf. In our tests it moved some heavy elements' by next to nothing, and Bi's in Bi₂Se₃ by over half."], "caution": "Some of these results are doubtful; see the notes after them.", "values": {"sites": {"Hf1": {"Vzz_1e21_V_per_m2": 2.49, "asymmetry": 0.0, "isotope": "177Hf", "quadrupole_coupling_size_MHz": 203, "highest_NQR_line_MHz": 43.5}, "Hf2": {"Vzz_1e21_V_per_m2": 10.2, "asymmetry": 0.0, "isotope": "177Hf", "quadrupole_coupling_size_MHz": 835, "highest_NQR_line_MHz": 179}, "Zn": {"Vzz_1e21_V_per_m2": -12.5, "asymmetry": 0.0, "Vzz_axis": "along c", "isotope": "67Zn", "quadrupole_coupling_size_MHz": 36.7, "highest_NQR_line_MHz": 11.0}, "C": {"Vzz_1e21_V_per_m2": 0.3, "asymmetry": 0.0}, "S": {"Vzz_1e21_V_per_m2": 3.62, "asymmetry": 0.0, "isotope": "33S", "quadrupole_coupling_size_MHz": 6.08, "highest_NQR_line_MHz": 3.04}}}, "structure": {"cell": {"a": 3.322, "c": 13.066}, "sites": [["Hf", "2g", 0, 0, 0.3608], ["Hf", "2h", "1/3", "2/3", 0.1728], ["Zn", "1a", 0, 0, 0], ["C", "2i", "2/3", "1/3", 0.2672], ["S", "1d", "1/3", "2/3", 0.5]], "relaxed_in": "r²SCAN", "starting_structure": "a calculated one from the Open Quantum Materials Database"}, "ground_state": {"method": "r²SCAN", "program": "dft", "energy_above_hull_meV_per_atom": 51, "magnetic_order": "none"}, "notes_on_the_results": {"notes": ["At Hf1, Hf2, C and S, a coarser mesh of k-points may change the gradient by up to a quarter, or by 0.04 × 10²¹ V/m² where it is small."]}, "run_times": {"this_property": ["r²SCAN single point with electric field gradients (8 atoms, 4,375 k-points): 26 s on 16 vCPUs (AMD EPYC).", "r²SCAN single point with electric field gradients (8 atoms, 1,805 k-points): 53 s on 4 vCPUs (AMD EPYC).", "Together these used 10 vCPU-minutes."]}}